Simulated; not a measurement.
{"formula": "DyCo12B6", "space_group": "R-3m", "property": "Bader charges", "method": {"name": "r²SCAN, with Bader's analysis of the density", "program": "our DFT code", "known_error": "In our tests on ten compounds of lanthanides with 4f in the core, our DFT code's charge on the lanthanide was 0.03 to 0.08 e higher than VASP's, and no other element's differed by more."}, "notes": ["Sites are numbered by element in the order of the structure's list, and are given only where an element's atoms differ by 0.05 e or more.", "A Bader charge is not an oxidation state: in a salt it's usually smaller, and in an alloy it also counts how the atoms share the space.", "Our own script averages the atoms' charges, and gives any maximum of the density on a bond between two like atoms of a non-metal or metalloid to those atoms.", "Electrons between the atoms, as in an electride, count as an atom's unless the density has a maximum there.", "The remaining notes are on the crystal's structure and ground state.", "Dy is calculated as trivalent, with its 4f electrons held in the core, so their moment and levels are left out. Its PAW file is pslibrary's, regenerated with an added f projector that was set by agreement with VASP.", "r²SCAN puts the magnetic metals Cr, Fe and Co too low in energy beside many of their compounds, so one that has been made can seem unstable, most of all where that element is among its competing phases.", "r²SCAN can give a metal moments that are too large, or that the real one lacks, and can choose the wrong order."], "values": {"mean_charges_e": {"Dy": 1.77, "Co": 0.04, "B": -0.38}, "charges_of_unlike_sites_e": {"Co1": -0.03, "Co2": 0.12}, "mean_basin_volumes_Å3": {"Dy": 15.4, "Co": 10.3, "B": 7.7}}, "structure": {"cell": {"a": 9.337, "c": 7.352}, "sites": [["Dy", "3a", 0, 0, 0], ["Co", "18g", 0.3675, 0, 0.5], ["Co", "18h", 0.0906, 0.9094, 0.3668], ["B", "18h", 0.1494, 0.8506, 0.6197]], "relaxed_in": "r²SCAN", "starting_structure": "a calculated one from the Materials Project"}, "ground_state": {"method": "r²SCAN", "program": "our DFT code", "energy_above_hull_meV_per_atom": 23, "magnetic_order_without_4f_moments": "ferromagnetic"}, "run_times": {"this_property": ["Our DFT code, r²SCAN single point with Bader charges (19 atoms, 1,024 k-points, spin-polarised): 1.8 min on 16 vCPUs (AMD EPYC)."]}}